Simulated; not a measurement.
{"title": "Si₂H₆(g) → SiH₃* + SiH₃*, at an adatom and the nearest rest atom (bare Ga and bare N) on GaN(000-1)-2×2 with Ga adatoms", "sort": "dissociative adsorption", "process": "epitaxy on GaN from the vapour, or its doping, pretreatment or contamination", "equation": "Si₂H₆(g) → SiH₃* + SiH₃*", "surface": "GaN(000-1)-2×2 with Ga adatoms: the face that ends in N, with one adatom over a hollow and one rest atom in each 2×2 unit. It is clean. The site is an adatom and the nearest rest atom (Ga and N), which are bare. In the equation, * marks a group on the surface.", "molecules": ["disilane"], "series": [{"series": "dissociative adsorption, as the reaction changes (crystal: GaN; face: (000-1)-2×2 with metal adatoms; cover of the other sites: none; at an adatom and the nearest rest atom (bare Ga and bare N))", "what_changes": "the reaction", "here": "Si₂H₆(g) → SiH₃* + SiH₃*"}, {"series": "dissociative adsorption, as the face changes (reaction: Si₂H₆(g) → SiH₃* + SiH₃*; crystal: GaN; cover of the other sites: none)", "what_changes": "the face", "here": "(000-1)-2×2 with metal adatoms, at an adatom and the nearest rest atom (bare Ga and bare N)"}, {"series": "dissociative adsorption, as the crystal changes (reaction: Si₂H₆(g) → SiH₃* + SiH₃*; face: (000-1)-2×2 with metal adatoms; cover of the other sites: none; site: an adatom and the nearest rest atom)", "what_changes": "the crystal", "here": "GaN, at an adatom and the nearest rest atom (bare Ga and bare N)"}], "method": {"slab": "The slab has 8 atomic layers, and was built at the bulk's r²SCAN+rVV10 lattice constants. Its lowest two layers are held, as is the underside's ending of H on three dangling bonds in four and NH₃ on the fourth. The top's reconstruction and cover were chosen, and weren't tested against others. For this record DFT relaxed all but the 45 held atoms of the slab's 120 (Ga₅₁N₅₁H₁₈), in a periodic cell of 11.01 by 11.01 Å at 120° (1.05 nm²) that is 27.5 Å high.", "dft": "Plane-wave PAW DFT in our DFT code, with a cutoff of 510 eV (around which the plane waves fade out), a 2×2 mesh of k-points shifted from Γ by 0.5 and 0.5 of a step, Gaussian smearing of 0.02 eV and a dipole correction. Each gas is one molecule in a box, at the same cutoff. Structures were converged on r²SCAN+rVV10's own forces, to 0.03 eV/Å unless a doubt says otherwise, by our optimiser, in which a learned potential only chooses the next point. Each energy is then a single point with a search for lower electronic states, magnetic ones included. The values in HSE06-D3(BJ), rev-vdW-DF2 and RPBE are such single points on r²SCAN+rVV10's structures, and not those methods' own minima or saddles. RPBE has no dispersion term, so can put a state that dispersion binds, as it does a large adsorbed molecule, far too high.", "search": "Paths were searched with the potential PET-MAD (PET-MAD-S 1.6, learned from r²SCAN without spin), with D3(BJ) added. From 2 choices of reacting atoms it relaxed 112 poses with the bonds half made, tried to climb from 19 of them to saddles, and drove the bonds from 26 other starts, and found 2 paths, repeats included. The choices were of these sorts: SiH₃ goes to the Ga adatom and SiH₃ to the N rest atom; SiH₃ goes to the N rest atom and SiH₃ to the Ga adatom. One of the lowest paths was then tried in DFT. A lower path, or another reaction altogether, may exist. Any barrier between the gas and the path's start wasn't searched for in DFT.", "warnings": "The optimiser's points go through the program's interface for dynamics, which can warn of a trajectory's energy whenever the search jumps to an unrelated structure. A real change of electronic state at a given structure shows against its single point, and is then listed as a doubt."}, "known_errors": ["This sort of step missed our check against measurements. Against 3 measured activation energies of hydrides' and HCl's sticking on Si(001) and Ge(001), with zero-point terms added and the lowest of our mechanisms for each, r²SCAN+rVV10 was off by 0.33 eV on average (98% of their mean size), and too low in each. On the same structures the error was 0.26 eV (77%) in HSE06-D3(BJ), 0.21 eV (62%) in rev-vdW-DF2, 0.19 eV (57%) in RPBE. An apparent activation energy of sticking is only a rough measure of the saddle's energy from the gas.", "In 94 random steps of this kind, a second search with two to four times the tries found a path more than 0.1 eV lower, or one with no barrier, in 6, where barriers averaged 1.0 eV. Six slower ones hadn't ended, and neither search can find a mechanism that wasn't among its routes.", "On our structures, mostly of non-metals, VASP's single points repeated 133 of r²SCAN+rVV10's barriers to 0.008 eV on average (1% of their mean size), and 159 reaction energies to 0.012 eV (1%). A finer k-mesh moved such values by under 0.01 eV on average (under 1%), and by 0.17 eV at most.", "Energies are electronic ones, extrapolated to no smearing, with no zero-point, thermal or entropy terms and no spin–orbit coupling. They hold for this slab and coverage, and the slab's size wasn't varied for this case."], "doubts": ["Some of these results are doubtful; see the notes after them."], "reacting_bonds": {"site_and_mechanism": "SiH₃ goes to the Ga adatom and SiH₃ to the N rest atom", "bonds_to_form": ["Si121–Ga119", "Si122–N4"], "bonds_to_break": ["Si121–Si122"]}, "outcome": "No saddle was found, and the barrier is unknown. The atoms were dragged into the product's bonding, and fell out of it when they were let go.", "values": [{"quantity": "barrier", "definition": "No saddle was found, in r²SCAN+rVV10. The other methods didn't test that.", "eV": null}, {"quantity": "reaction energy to the lowest product found", "definition": "The same equation's energy, to the lowest product of a separate search over sites and conformers, which a learned potential proposed and DFT relaxed. No path to that product was calculated. This case's series take this value. Its route or site, before it relaxed: SiH₃ goes to the N rest atom and SiH₃ to the Ga adatom. In it N4 is bonded to Si121, Ga13, Ga16 and Ga18; Ga119 is bonded to N10, N5, N8 and Si122; Si121 is bonded to H126, H127, H128 and N4; Si122 is bonded to H124, H125, H123 and Ga119.", "eV": {"r²SCAN+rVV10": -3.6, "HSE06-D3(BJ)": -3.96, "rev-vdW-DF2": -3.3, "RPBE": -2.51}, "agreement": "The slab's 3 methods with dispersion agree on the sign, and span 0.66 eV, or 18% of r²SCAN+rVV10's value. RPBE, without dispersion, has the same sign as r²SCAN+rVV10."}], "notes": ["HSE06-D3(BJ)'s values are less sure, since the program warned of the path's start (dispersion reference change)."], "states": {"about": "All of these are r²SCAN+rVV10's, unless a key names another method. An atom's number is its place in the cell, and a bonded neighbour is any atom within about 1.3 times the sum of the covalent radii, which at a saddle can be a mere contact. Energies count from the surface before the step, with any arriving gas far away. Stiff vibrations are the harmonic ones above 1300 cm⁻¹, of the atoms around the reacting bonds alone. Bader's charges are left out where their basins were doubtful, and on a slab with covalent bonds between like atoms, where their signs can mislead. Löwdin's are on another scale, and are too positive by the electrons that their orbitals miss, as their mean shows. A slab's gap and edges are those of the whole thin slab at its k-points, surface states and underside included, so they aren't the material's own. Those points omit Γ, so they can overstate even the slab's gap, and serve only to compare states. Where a molecule has no bound empty level, its LUMO is a state of its box. The dipole is the whole cell's, and is positive where its positive end is on top.", "in_order": [{"state": "the surface before the step", "is": "a minimum", "bonded_neighbours_Å": {"N4": "Ga16 1.85, Ga13 1.85, Ga18 1.85", "Ga119": "N5 1.95, N8 1.95, N10 1.95"}, "bader_charges_e": {"N4": -1.61, "Ga119": 1.39}, "loewdin_charges_e": {"N4": -0.86, "Ga119": 0.87, "mean of all atoms": 0.02}, "gap_eV": {"r²SCAN+rVV10": 1.23, "HSE06-D3(BJ)": 1.93}, "band_edges_from_the_vacuum_eV": {"r²SCAN+rVV10": {"highest_filled": -5.01, "lowest_empty": -3.78}, "HSE06-D3(BJ)": {"highest_filled": -5.23, "lowest_empty": -3.3}}, "dipole_e_Å": -0.21}, {"state": "the arriving gas", "is": "a molecule of Si₂H₆", "lengths_Å": {"Si121–Si122": 2.34}, "stiff_vibrations_per_cm": [2209, 2214, 2215, 2216, 2224, 2225], "bonded_neighbours_Å": {"Si121": "H126 1.48, H127 1.48, H128 1.48, Si122 2.34", "Si122": "H125 1.48, H124 1.48, H123 1.48, Si121 2.34"}, "loewdin_charges_e": {"Si121": 0.4, "Si122": 0.4, "mean of all atoms": 0.05}, "homo_lumo_gap_eV": {"r²SCAN+rVV10": 7.19, "HSE06-D3(BJ)": 7.45}}, {"state": "the path's start", "is": "a minimum", "energy_eV": -4.12, "lengths_Å": {"Si121–Ga119": 3.73, "Si122–N4": 1.75, "Si121–Si122": 3.61}, "stiff_vibrations_per_cm": [2059, 2148, 2151, 2199, 2233, 2260], "bonded_neighbours_Å": {"N4": "Si122 1.75, Ga16 1.95, Ga13 1.96, Ga18 2.00", "Ga119": "N10 2.02, Ga19 2.80", "Si121": "H128 1.48, H127 1.49, H126 1.49, N8 1.76", "Si122": "H125 1.48, H123 1.49, H124 1.50, N4 1.75"}, "bader_charges_e": {"N4": -1.93, "Ga119": 0.62, "Si121": 2.87, "Si122": 2.88, "sum over the atoms from the gas": 1.54}, "loewdin_charges_e": {"N4": -0.86, "Ga119": 0.41, "Si121": 0.82, "Si122": 0.89, "mean of all atoms": 0.02}, "gap_eV": {"r²SCAN+rVV10": 0.9, "HSE06-D3(BJ)": 1.53}, "dipole_e_Å": -0.42, "other_bonds_since_the_reactants": "N8–Si121 formed, and N5–Ga119 and N8–Ga119 parted"}, {"state": "the path's end", "is": "no minimum, but the point to which the atoms were dragged", "energy_eV": -3.94, "lengths_Å": {"Si121–Ga119": 2.97, "Si122–N4": 1.75, "Si121–Si122": 3.69}, "other_bonds_since_the_reactants": "N8–Si121 formed, and N5–Ga119 and N8–Ga119 parted"}]}, "structures": {"about": "Positions in Å of the reacting groups and the atoms that hold them, with the vacuum along +z. The slab is periodic in its plane, so two bonded atoms may be printed a cell apart. The minima and saddles are r²SCAN+rVV10's.", "the path's start": "N4 4.57 1.58 16.72; N8 4.63 4.78 16.81; N10 1.78 6.34 16.75; Ga13 3.66 0.06 15.88; Ga16 6.35 1.61 15.92; Ga18 3.59 3.22 16.12; Ga19 0.92 4.70 16.02; Ga119 1.03 5.86 18.57; Si121 4.66 5.00 18.56; Si122 4.53 1.39 18.46; H123 5.89 1.50 19.06; H124 4.02 0.04 18.88; H125 3.62 2.38 19.08; H126 3.30 4.82 19.15; H127 5.58 4.01 19.18; H128 5.15 6.35 18.92"}, "notes_on_the_results": {"doubts": ["The path's start is a minimum at -4.12 eV in r²SCAN+rVV10, in which Si121–Si122 parted already. No saddle was located for that, and the path covers only the way on from there."]}, "run_times": ["relaxations with the learned potential PET-MAD and D3(BJ) (120 atoms): 26 s on 8 vCPUs (Intel Xeon).", "search for the step's paths with the learned potential PET-MAD and D3(BJ) (128 atoms): 9,112 s on 16 vCPUs (AMD EPYC).", "r²SCAN+rVV10 relaxation in our DFT code, with the learned potential PET-MAD choosing the steps, 5 runs (120 to 128 atoms): 55 to 334 s each on 16 vCPUs (AMD EPYC, Intel Xeon).", "r²SCAN+rVV10 single point in our DFT code, with a search for lower electronic states, 7 runs (120 to 128 atoms): 114 to 367 s each on 16 vCPUs (AMD EPYC, Intel Xeon, Intel Xeon 6975P-C).", "r²SCAN+rVV10 relaxation of a molecule in our DFT code, with the learned potential PET-MAD choosing the steps (8 atoms): 16 s on 8 vCPUs (AMD EPYC).", "r²SCAN+rVV10 single point of a molecule in our DFT code, with a search for lower electronic states (8 atoms): 25 s on 8 vCPUs (AMD EPYC).", "r²SCAN+rVV10 search for saddles and their ends in our DFT code, with the learned potential PET-MAD choosing the steps (128 atoms): 1,743 s on 16 vCPUs (AMD EPYC).", "rev-vdW-DF2 single point of a molecule in our DFT code, with a search for lower electronic states (8 atoms): 11 s on 8 vCPUs (AMD EPYC).", "RPBE single point of a molecule in our DFT code, with a search for lower electronic states (8 atoms): 6 s on 8 vCPUs (AMD EPYC).", "HSE06-D3(BJ) single point of a molecule in our DFT code, with a search for lower electronic states (8 atoms): 13 s on 8 vCPUs (AMD EPYC).", "rev-vdW-DF2 single point in our DFT code, with a search for lower electronic states, 3 runs (120 to 128 atoms): 91 to 172 s each on 16 vCPUs (AMD EPYC, Intel Xeon 6975P-C).", "RPBE single point in our DFT code, with a search for lower electronic states, 3 runs (120 to 128 atoms): 56 to 230 s each on 16 vCPUs (AMD EPYC, AMD EPYC 9755).", "HSE06-D3(BJ) single point in our DFT code, with a search for lower electronic states (120 atoms): 28 s on one H200.", "HSE06-D3(BJ) single point in our DFT code, with a search for lower electronic states, 2 runs (128 atoms): 24 s each on one H100.", "r²SCAN+rVV10 force constants by finite differences in our DFT code (8 atoms): 80 s on 8 vCPUs (AMD EPYC).", "r²SCAN+rVV10 force constants by finite differences in our DFT code, 2 runs (120 to 128 atoms): 1,384 to 1,573 s each on 16 vCPUs (AMD EPYC, AMD EPYC 9755).", "search for the lowest product with the learned potential PET-MAD and D3(BJ) (128 atoms): 298 s on 16 vCPUs (AMD EPYC)."]}